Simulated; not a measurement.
{"material": "amorphous Nd₂Zn₂O₅ on Si", "family": "amorphous insulators on silicon, germanium and other cubic channels", "design": {"channel": "Si", "host": "Nd", "guest": "Zn", "share": 0.5, "nitrogen": 0}, "what": "one periodic stack of amorphous Nd₂Zn₂O₅ and Si(001), with two interfaces", "formula": "Nd26Zn26O81Si88", "method": "A stack is periodic, with two abrupt interfaces on Si(001), and has no native oxide, interlayer, hydrogen or fixed charge. The insulator has just enough extra anions to take the electrons of the faces' cut bonds. The insulator was melted and quenched between the faces by the learned potential PET-MAD, with every mass set to 25 u, under restraints that keep the channel whole, its back bonds free of anions, the anions apart and the film unpolarised. Then r²SCAN relaxed it for up to about eight steps at one k-point, with the channel's inner planes held, and lined up the two sides by the potentials at their atoms. The insulator's edges are medians over 6 cells of the glass alone, which PET-MAD quenched and r²SCAN relaxed. They are from PBE0 with 1/ε∞ of exact exchange, in one snapshot of PET-MAD's zero-point and 300 K vibrations. The channel's edges are HSE06's at r²SCAN's lattice, with the valence edge raised as spin–orbit coupling raises r²SCAN's. The code is our DFT code, but for the channel's lattice and spin–orbit shift and the glass's ε∞, which are VASP's.", "check_against_measurements": {"summary": "This method failed its check, against internal photoemission from one group on 12 channels and photoemission from seven groups on silicon. Between channels, a change in the insulator's conduction edge over the channel's valence edge was 0.68 eV off (root mean square), where 0.5 was allowed and predicting no change gives 0.70. A change of insulator was 0.69 eV off for electrons, against 0.64, and 0.87 for holes, against 0.92. Without silica, both were about twice as far off as predicting no change. Against internal photoemission, the conduction edges of insulators other than silica lay 0.5 eV too low on silicon, on average, and 0.5 eV too high on germanium. Barriers for holes were 0.7 eV too high on average, and Al₂O₃'s and HfO₂'s on silicon 0.9 to 2.3 eV too high. Nine of the alloy channels weren't compared, SiGe among them. The channel's gap, which the barrier for electrons subtracts, is unchecked, as are the density, the permittivity and the bonds.", "properties": {}}, "known_limit": "Where our DFT code holds a lanthanide's 4f shell in the core, it uses pslibrary's PAW files with an added f projector. That projector was set by agreement with VASP, so a repeat in VASP isn't wholly independent.", "caveats": ["The potential feels no long-range field, and it sets where the ions near the interface end up, and so the interface's dipole. Melting eight pairs again in r²SCAN moved their mean barriers by up to 0.7 eV, and the standard errors leave that out.", "A stack has a gap if r²SCAN gives it over 0.3 eV at its one k-point. The others are averaged in, and the mean is unsound if they are the majority.", "The learned potential treated Nd as La. DFT has Nd with its 4f shell in the core, so the edges leave out any 4f levels.", "By our own rule, a cell is partly crystallised if its cations' strongest Bragg peak is over half a perfect crystal's. Glassy ones have 0.15 to 0.4 of it, and some lie between.", "The hybrid's gaps of these glasses can miss those of real films by about 2 eV either way. Silica's is 9.9 eV against a measured 8.9 (Afanas'ev and Stesmans, 2000)."], "this_stack": {"electron_barrier_ev": 0.497, "hole_barrier_ev": 2.706, "r2scan_gap_at_one_k_point_ev": 1.07}, "mean_of_all_stacks": {"electron_barrier_ev": 0.673, "hole_barrier_ev": 2.53, "percent_with_a_gap": 70.0}, "partly_crystallised": false, "strongest_bragg_peak_of_the_cations": 0.223, "mean_atom_of_the_channel_faces": {"bonds_to_insulator_anions": 2.0, "bonds_to_insulator_cations": 0.0, "bonds_along_the_face": 0.0, "share_with_under_four_bonds": 0.0}, "largest_force_left_ev_angstrom": 0.122, "quench_ps": 15.0, "structure_from_learned_potential": {"lattice_angstrom": [[10.88, 0.0, 0.0], [0.0, 10.88, 0.0], [0.0, 0.0, 32.732]], "sites_fractional": [["Si", 0.991, 0.9823, 0.4186], ["Si", 0.2747, 0.2765, 0.4148], ["Si", 0.0205, 0.5271, 0.4171], ["Si", 0.2382, 0.7241, 0.4157], ["Si", 0.5276, 0.0248, 0.4209], ["Si", 0.7335, 0.2335, 0.4133], ["Si", 0.4828, 0.4789, 0.4094], ["Si", 0.7879, 0.7689, 0.4133], ["Si", 0.1249, 0.3785, 0.3757], ["Si", 0.3791, 0.1233, 0.3771], ["Si", 0.1337, 0.8765, 0.3766], ["Si", 0.3746, 0.6241, 0.3712], ["Si", 0.6275, 0.3713, 0.3709], ["Si", 0.8828, 0.1249, 0.3761], ["Si", 0.6281, 0.8761, 0.377], ["Si", 0.8835, 0.625, 0.3719], ["Si", 0.0016, 0.2522, 0.3336], ["Si", 0.2536, 0.0016, 0.3341], ["Si", 0.0069, 0.7551, 0.3323], ["Si", 0.2475, 0.4988, 0.3315], ["Si", 0.4982, 0.2466, 0.3319], ["Si", 0.7527, 0.0016, 0.3337], ["Si", 0.5033, 0.7536, 0.3331], ["Si", 0.7523, 0.5017, 0.3321], ["Si", 0.125, 0.125, 0.2908], ["Si", 0.375, 0.375, 0.2908], ["Si", 0.125, 0.625, 0.2908], ["Si", 0.375, 0.875, 0.2908], ["Si", 0.625, 0.125, 0.2908], ["Si", 0.875, 0.375, 0.2908], ["Si", 0.625, 0.625, 0.2908], ["Si", 0.875, 0.875, 0.2908], ["Si", 0.0, 0.0, 0.2493], ["Si", 0.25, 0.25, 0.2493], ["Si", 0.0, 0.5, 0.2493], ["Si", 0.25, 0.75, 0.2493], ["Si", 0.5, 0.0, 0.2493], ["Si", 0.75, 0.25, 0.2493], ["Si", 0.5, 0.5, 0.2493], ["Si", 0.75, 0.75, 0.2493], ["Si", 0.125, 0.375, 0.2077], ["Si", 0.375, 0.125, 0.2077], ["Si", 0.125, 0.875, 0.2077], ["Si", 0.375, 0.625, 0.2077], ["Si", 0.625, 0.375, 0.2077], ["Si", 0.875, 0.125, 0.2077], ["Si", 0.625, 0.875, 0.2077], ["Si", 0.875, 0.625, 0.2077], ["Si", 0.0, 0.25, 0.1662], ["Si", 0.25, 0.0, 0.1662], ["Si", 0.0, 0.75, 0.1662], ["Si", 0.25, 0.5, 0.1662], ["Si", 0.5, 0.25, 0.1662], ["Si", 0.75, 0.0, 0.1662], ["Si", 0.5, 0.75, 0.1662], ["Si", 0.75, 0.5, 0.1662], ["Si", 0.125, 0.125, 0.1246], ["Si", 0.375, 0.375, 0.1246], ["Si", 0.125, 0.625, 0.1246], ["Si", 0.375, 0.875, 0.1246], ["Si", 0.625, 0.125, 0.1246], ["Si", 0.875, 0.375, 0.1246], ["Si", 0.625, 0.625, 0.1246], ["Si", 0.875, 0.875, 0.1246], ["Si", 0.0004, 0.0016, 0.0804], ["Si", 0.2504, 0.2474, 0.0834], ["Si", 0.0015, 0.5008, 0.0835], ["Si", 0.2482, 0.7484, 0.0821], ["Si", 0.502, 0.0002, 0.0833], ["Si", 0.7522, 0.2445, 0.0816], ["Si", 0.5047, 0.4983, 0.0824], ["Si", 0.7482, 0.749, 0.0834], ["Si", 0.1273, 0.3754, 0.0425], ["Si", 0.3762, 0.1224, 0.0421], ["Si", 0.1244, 0.872, 0.0387], ["Si", 0.3794, 0.6249, 0.0415], ["Si", 0.6281, 0.3689, 0.0402], ["Si", 0.8774, 0.1276, 0.0357], ["Si", 0.6231, 0.873, 0.0413], ["Si", 0.8746, 0.6245, 0.0427], ["Si", 0.9875, 0.283, 0.9971], ["Si", 0.2697, 0.9822, 0.9997], ["Si", 0.9787, 0.7609, 0.9985], ["Si", 0.2719, 0.4812, 0.0021], ["Si", 0.4805, 0.2648, 0.9997], ["Si", 0.7656, 0.9731, 0.9991], ["Si", 0.4754, 0.7722, 0.9989], ["Si", 0.7704, 0.4811, 0.0017], ["O", 0.9619, 0.498, 0.4616], ["Zn", 0.5532, 0.6458, 0.8395], ["Zn", 0.2873, 0.7069, 0.5156], ["Nd", 0.7316, 0.4381, 0.6481], ["Zn", 0.1735, 0.578, 0.5767], ["O", 0.812, 0.4144, 0.5315], ["O", 0.0729, 0.0404, 0.6253], ["O", 0.5766, 0.8805, 0.5946], ["Zn", 0.0442, 0.7968, 0.9014], ["O", 0.1637, 0.548, 0.6357], ["O", 0.39, 0.2367, 0.8652], ["O", 0.3778, 0.2736, 0.6852], ["Nd", 0.7305, 0.7359, 0.9324], ["O", 0.2218, 0.8267, 0.8975], ["Zn", 0.054, 0.4104, 0.649], ["O", 0.2975, 0.3207, 0.6001], ["O", 0.8622, 0.03, 0.7263], ["Zn", 0.7306, 0.9282, 0.8528], ["Zn", 0.1228, 0.1342, 0.4904], ["O", 0.3965, 0.809, 0.7552], ["O", 0.143, 0.1262, 0.8792], ["O", 0.5022, 0.1367, 0.6115], ["O", 0.909, 0.8967, 0.8802], ["O", 0.2282, 0.4262, 0.8811], ["O", 0.3077, 0.2099, 0.7758], ["Zn", 0.0748, 0.9575, 0.6773], ["O", 0.8904, 0.3972, 0.9859], ["Nd", 0.6245, 0.4026, 0.5027], ["O", 0.0492, 0.2574, 0.9524], ["O", 0.4457, 0.7075, 0.6543], ["O", 0.4112, 0.9974, 0.6776], ["Nd", 0.5356, 0.1857, 0.8168], ["O", 0.9212, 0.5186, 0.674], ["O", 0.5162, 0.7213, 0.9543], ["O", 0.1268, 0.6295, 0.4276], ["O", 0.6692, 0.8631, 0.6997], ["O", 0.7744, 0.3004, 0.4555], ["O", 0.3097, 0.7518, 0.4581], ["Nd", 0.9263, 0.2359, 0.7255], ["Nd", 0.5347, 0.665, 0.5811], ["O", 0.9818, 0.1741, 0.7927], ["Nd", 0.1659, 0.2728, 0.826], ["O", 0.5417, 0.5342, 0.451], ["O", 0.042, 0.2736, 0.522], ["Nd", 0.3474, 0.0136, 0.7453], ["O", 0.4693, 0.4155, 0.799], ["Zn", 0.4875, 0.296, 0.5889], ["O", 0.8699, 0.8649, 0.989], ["Zn", 0.879, 0.3179, 0.8158], ["O", 0.7995, 0.8884, 0.7985], ["Nd", 0.0057, 0.9537, 0.7775], ["Zn", 0.3056, 0.7953, 0.8047], ["O", 0.4792, 0.2676, 0.5298], ["Nd", 0.697, 0.4082, 0.8947], ["O", 0.7703, 0.2355, 0.9232], ["Nd", 0.0568, 0.5585, 0.7338], ["O", 0.8844, 0.8784, 0.4232], ["O", 0.0294, 0.0162, 0.4646], ["Zn", 0.7502, 0.8771, 0.5975], ["Nd", 0.0282, 0.4846, 0.9147], ["O", 0.9978, 0.7042, 0.9528], ["O", 0.5684, 0.0679, 0.7535], ["Zn", 0.6329, 0.1188, 0.9234], ["O", 0.9956, 0.5377, 0.5703], ["Nd", 0.8564, 0.686, 0.8287], ["Zn", 0.9209, 0.3389, 0.4851], ["Nd", 0.9333, 0.128, 0.9025], ["O", 0.5461, 0.4511, 0.6078], ["Nd", 0.3641, 0.4693, 0.6557], ["O", 0.4425, 0.7927, 0.5297], ["O", 0.7542, 0.7155, 0.4581], ["Zn", 0.6933, 0.9409, 0.7556], ["Nd", 0.8673, 0.6359, 0.5187], ["O", 0.2972, 0.5609, 0.7204], ["Nd", 0.5386, 0.7465, 0.4699], ["O", 0.1462, 0.7413, 0.549], ["O", 0.1688, 0.4673, 0.7891], ["O", 0.9348, 0.2989, 0.6212], ["O", 0.5079, 0.5304, 0.8839], ["O", 0.2193, 0.5371, 0.9597], ["Zn", 0.3422, 0.5008, 0.7734], ["Nd", 0.287, 0.1355, 0.6364], ["O", 0.3072, 0.9429, 0.596], ["O", 0.3701, 0.369, 0.9876], ["Zn", 0.9178, 0.1272, 0.6254], ["O", 0.657, 0.7708, 0.8688], ["O", 0.317, 0.5437, 0.5427], ["Nd", 0.6091, 0.0948, 0.6766], ["O", 0.7279, 0.2785, 0.6963], ["O", 0.6291, 0.1338, 0.4282], ["O", 0.3826, 0.3779, 0.4267], ["O", 0.9868, 0.8089, 0.6833], ["O", 0.7102, 0.9859, 0.9534], ["O", 0.6502, 0.6159, 0.5253], ["Zn", 0.3966, 0.4186, 0.856], ["Nd", 0.2705, 0.3327, 0.5283], ["Zn", 0.156, 0.6083, 0.8244], ["O", 0.1091, 0.3435, 0.7023], ["O", 0.2191, 0.9461, 0.8089], ["O", 0.5058, 0.2089, 0.9541], ["O", 0.8924, 0.8161, 0.5702], ["Nd", 0.4504, 0.0128, 0.5454], ["O", 0.7021, 0.3213, 0.8235], ["Nd", 0.1115, 0.9371, 0.5615], ["O", 0.0392, 0.7156, 0.7835], ["Zn", 0.2053, 0.9702, 0.8678], ["Zn", 0.9531, 0.3633, 0.5657], ["O", 0.1396, 0.0428, 0.7211], ["Zn", 0.431, 0.8783, 0.6342], ["Zn", 0.8352, 0.9047, 0.6846], ["O", 0.7915, 0.0151, 0.6361], ["O", 0.6395, 0.0697, 0.866], ["O", 0.0573, 0.6417, 0.8694], ["O", 0.3677, 0.8723, 0.9876], ["Nd", 0.66, 0.4479, 0.7603], ["O", 0.6075, 0.5376, 0.6969], ["O", 0.8914, 0.4258, 0.7658], ["Zn", 0.6334, 0.7042, 0.6769], ["O", 0.9629, 0.327, 0.8675], ["O", 0.2231, 0.2436, 0.4594], ["O", 0.8248, 0.5724, 0.8893], ["Nd", 0.2812, 0.23, 0.9271], ["O", 0.4964, 0.9694, 0.4655], ["Zn", 0.394, 0.7081, 0.7106], ["Nd", 0.3375, 0.6548, 0.9104], ["O", 0.7071, 0.5335, 0.961], ["Zn", 0.2556, 0.2825, 0.727], ["O", 0.7325, 0.6661, 0.626], ["O", 0.225, 0.0518, 0.9596], ["O", 0.6751, 0.6145, 0.7989], ["O", 0.2422, 0.0897, 0.5328], ["Nd", 0.9557, 0.679, 0.6266], ["O", 0.3446, 0.6507, 0.8323]]}, "structure_after_r2scan": {"lattice_angstrom": [[10.88, 0.0, 0.0], [0.0, 10.88, 0.0], [0.0, 0.0, 32.732]], "sites_fractional": [["Si", 0.9881, 0.9825, 0.4191], ["Si", 0.2736, 0.2776, 0.4159], ["Si", 0.0181, 0.5322, 0.4177], ["Si", 0.2398, 0.7231, 0.4152], ["Si", 0.5258, 0.0222, 0.4227], ["Si", 0.7304, 0.2314, 0.4134], ["Si", 0.4799, 0.4813, 0.4084], ["Si", 0.7829, 0.7717, 0.4146], ["Si", 0.1219, 0.3787, 0.3771], ["Si", 0.3776, 0.1225, 0.3788], ["Si", 0.1326, 0.8772, 0.3776], ["Si", 0.3727, 0.6241, 0.3698], ["Si", 0.6263, 0.3715, 0.3713], ["Si", 0.8807, 0.1241, 0.3763], ["Si", 0.6254, 0.877, 0.3776], ["Si", 0.8798, 0.6279, 0.3729], ["Si", 0.0008, 0.2517, 0.3338], ["Si", 0.2531, 0.0015, 0.3343], ["Si", 0.0059, 0.755, 0.3327], ["Si", 0.2449, 0.4968, 0.3314], ["Si", 0.497, 0.2454, 0.3324], ["Si", 0.7514, 0.0007, 0.3337], ["Si", 0.5032, 0.7537, 0.3328], ["Si", 0.7522, 0.5016, 0.3323], ["Si", 0.125, 0.125, 0.2908], ["Si", 0.375, 0.375, 0.2908], ["Si", 0.125, 0.625, 0.2908], ["Si", 0.375, 0.875, 0.2908], ["Si", 0.625, 0.125, 0.2908], ["Si", 0.875, 0.375, 0.2908], ["Si", 0.625, 0.625, 0.2908], ["Si", 0.875, 0.875, 0.2908], ["Si", 0.0, 0.0, 0.2493], ["Si", 0.25, 0.25, 0.2493], ["Si", 0.0, 0.5, 0.2493], ["Si", 0.25, 0.75, 0.2493], ["Si", 0.5, 0.0, 0.2493], ["Si", 0.75, 0.25, 0.2493], ["Si", 0.5, 0.5, 0.2493], ["Si", 0.75, 0.75, 0.2493], ["Si", 0.125, 0.375, 0.2077], ["Si", 0.375, 0.125, 0.2077], ["Si", 0.125, 0.875, 0.2077], ["Si", 0.375, 0.625, 0.2077], ["Si", 0.625, 0.375, 0.2077], ["Si", 0.875, 0.125, 0.2077], ["Si", 0.625, 0.875, 0.2077], ["Si", 0.875, 0.625, 0.2077], ["Si", 0.0, 0.25, 0.1662], ["Si", 0.25, 0.0, 0.1662], ["Si", 0.0, 0.75, 0.1662], ["Si", 0.25, 0.5, 0.1662], ["Si", 0.5, 0.25, 0.1662], ["Si", 0.75, 0.0, 0.1662], ["Si", 0.5, 0.75, 0.1662], ["Si", 0.75, 0.5, 0.1662], ["Si", 0.125, 0.125, 0.1246], ["Si", 0.375, 0.375, 0.1246], ["Si", 0.125, 0.625, 0.1246], ["Si", 0.375, 0.875, 0.1246], ["Si", 0.625, 0.125, 0.1246], ["Si", 0.875, 0.375, 0.1246], ["Si", 0.625, 0.625, 0.1246], ["Si", 0.875, 0.875, 0.1246], ["Si", 0.0009, 0.0013, 0.0806], ["Si", 0.2479, 0.2503, 0.0833], ["Si", 0.999, 0.5025, 0.0839], ["Si", 0.2482, 0.7485, 0.0818], ["Si", 0.5, 0.0028, 0.0837], ["Si", 0.7494, 0.2468, 0.0809], ["Si", 0.5034, 0.4985, 0.0818], ["Si", 0.7463, 0.7519, 0.0836], ["Si", 0.1266, 0.3822, 0.0422], ["Si", 0.3719, 0.1231, 0.0426], ["Si", 0.1232, 0.8713, 0.0382], ["Si", 0.3804, 0.6271, 0.0405], ["Si", 0.6232, 0.3691, 0.0381], ["Si", 0.8798, 0.1306, 0.0361], ["Si", 0.6252, 0.8809, 0.0415], ["Si", 0.8698, 0.6243, 0.0435], ["Si", 0.9864, 0.2896, 0.9977], ["Si", 0.2686, 0.9829, 0.9997], ["Si", 0.9746, 0.758, 0.9995], ["Si", 0.2683, 0.4869, 0.0], ["Si", 0.4689, 0.2646, 0.9987], ["Si", 0.7695, 0.979, 0.9985], ["Si", 0.4804, 0.7789, 1.0], ["Si", 0.7667, 0.4849, 0.0006], ["O", 0.9567, 0.5085, 0.4624], ["Zn", 0.536, 0.6553, 0.8434], ["Zn", 0.2747, 0.7094, 0.5148], ["Nd", 0.7044, 0.445, 0.6546], ["Zn", 0.149, 0.5865, 0.5753], ["O", 0.8031, 0.4202, 0.5288], ["O", 0.06, 0.0633, 0.6229], ["O", 0.5566, 0.8775, 0.5986], ["Zn", 0.0427, 0.7908, 0.9027], ["O", 0.1363, 0.5436, 0.6344], ["O", 0.3614, 0.2364, 0.8623], ["O", 0.3263, 0.2713, 0.6821], ["Nd", 0.7418, 0.745, 0.9314], ["O", 0.216, 0.8296, 0.9008], ["Zn", 0.0212, 0.4141, 0.6517], ["O", 0.285, 0.3193, 0.597], ["O", 0.8492, 0.0267, 0.7256], ["Zn", 0.6895, 0.9344, 0.851], ["Zn", 0.1194, 0.1394, 0.4914], ["O", 0.3448, 0.801, 0.7531], ["O", 0.1256, 0.1246, 0.8809], ["O", 0.4863, 0.1351, 0.6074], ["O", 0.8919, 0.8707, 0.8848], ["O", 0.2079, 0.4254, 0.8776], ["O", 0.2846, 0.2109, 0.7729], ["Zn", 0.0637, 0.9756, 0.6748], ["O", 0.8883, 0.4014, 0.9852], ["Nd", 0.6209, 0.4054, 0.4976], ["O", 0.045, 0.2624, 0.9521], ["O", 0.4243, 0.6989, 0.6565], ["O", 0.3936, 0.0015, 0.6769], ["Nd", 0.5173, 0.1923, 0.8165], ["O", 0.8968, 0.5265, 0.6783], ["O", 0.5263, 0.7319, 0.9554], ["O", 0.1295, 0.6286, 0.4284], ["O", 0.6537, 0.875, 0.6984], ["O", 0.7729, 0.3002, 0.4552], ["O", 0.3146, 0.7481, 0.4574], ["Nd", 0.8878, 0.2377, 0.7283], ["Nd", 0.5229, 0.6602, 0.5831], ["O", 0.9646, 0.1737, 0.7936], ["Nd", 0.1502, 0.262, 0.8263], ["O", 0.5368, 0.5417, 0.4497], ["O", 0.0408, 0.2849, 0.5229], ["Nd", 0.3378, 0.009, 0.7446], ["O", 0.4532, 0.4124, 0.7981], ["Zn", 0.4783, 0.3017, 0.5877], ["O", 0.8666, 0.8631, 0.9886], ["Zn", 0.8619, 0.3125, 0.8184], ["O", 0.7857, 0.9079, 0.8018], ["Nd", 0.9909, 0.9538, 0.7752], ["Zn", 0.278, 0.7901, 0.8071], ["O", 0.4737, 0.2919, 0.5286], ["Nd", 0.6885, 0.426, 0.8932], ["O", 0.7507, 0.2489, 0.9211], ["Nd", 0.0274, 0.5494, 0.7399], ["O", 0.8834, 0.8771, 0.4255], ["O", 0.0273, 0.0212, 0.4648], ["Zn", 0.7306, 0.8773, 0.5963], ["Nd", 0.0189, 0.4922, 0.9129], ["O", 0.9909, 0.6962, 0.9541], ["O", 0.5442, 0.0624, 0.7588], ["Zn", 0.6202, 0.1257, 0.9234], ["O", 0.9732, 0.5471, 0.5707], ["Nd", 0.8527, 0.7096, 0.8317], ["Zn", 0.9183, 0.347, 0.4851], ["Nd", 0.9196, 0.1408, 0.9066], ["O", 0.523, 0.4535, 0.6143], ["Nd", 0.3277, 0.4614, 0.6521], ["O", 0.4309, 0.7888, 0.5327], ["O", 0.7449, 0.721, 0.4595], ["Zn", 0.6871, 0.9548, 0.7548], ["Nd", 0.8519, 0.6365, 0.5187], ["O", 0.2672, 0.5376, 0.7182], ["Nd", 0.5338, 0.7449, 0.4736], ["O", 0.129, 0.7456, 0.5455], ["O", 0.153, 0.4606, 0.7912], ["O", 0.8991, 0.3125, 0.6208], ["O", 0.4946, 0.5243, 0.8867], ["O", 0.22, 0.5426, 0.9566], ["Zn", 0.3167, 0.4417, 0.7643], ["Nd", 0.2747, 0.1353, 0.6309], ["O", 0.2867, 0.9326, 0.5976], ["O", 0.3578, 0.3673, 0.986], ["Zn", 0.899, 0.1396, 0.6232], ["O", 0.6388, 0.778, 0.8724], ["O", 0.2986, 0.548, 0.5447], ["Nd", 0.5921, 0.0864, 0.6696], ["O", 0.6981, 0.2665, 0.6939], ["O", 0.6268, 0.1326, 0.4296], ["O", 0.382, 0.3795, 0.4268], ["O", 0.9744, 0.8304, 0.6704], ["O", 0.7233, 0.0025, 0.952], ["O", 0.6347, 0.6141, 0.5265], ["Zn", 0.3855, 0.4174, 0.857], ["Nd", 0.265, 0.3445, 0.5276], ["Zn", 0.1831, 0.5687, 0.8367], ["O", 0.0593, 0.3337, 0.7039], ["O", 0.1956, 0.9456, 0.8093], ["O", 0.4856, 0.2055, 0.953], ["O", 0.8694, 0.8092, 0.57], ["Nd", 0.4313, 0.9985, 0.5467], ["O", 0.6837, 0.3229, 0.8252], ["Nd", 0.0994, 0.9383, 0.563], ["O", 0.9878, 0.731, 0.7748], ["Zn", 0.1908, 0.969, 0.8689], ["Zn", 0.9379, 0.3704, 0.5656], ["O", 0.1299, 0.0539, 0.7202], ["Zn", 0.4041, 0.8684, 0.6372], ["Zn", 0.8205, 0.9094, 0.681], ["O", 0.7731, 0.0233, 0.6327], ["O", 0.6028, 0.0737, 0.8668], ["O", 0.0518, 0.6448, 0.8647], ["O", 0.3682, 0.8737, 0.987], ["Nd", 0.6454, 0.4659, 0.7676], ["O", 0.5999, 0.5496, 0.7044], ["O", 0.8649, 0.4221, 0.7675], ["Zn", 0.6096, 0.7113, 0.679], ["O", 0.9513, 0.3265, 0.8691], ["O", 0.2254, 0.2471, 0.4615], ["O", 0.8258, 0.5803, 0.8899], ["Nd", 0.2675, 0.2294, 0.9262], ["O", 0.4975, 0.9661, 0.4679], ["Zn", 0.3601, 0.6867, 0.712], ["Nd", 0.3492, 0.6744, 0.9166], ["O", 0.7073, 0.5413, 0.9598], ["Zn", 0.1988, 0.2418, 0.7221], ["O", 0.7079, 0.6639, 0.6278], ["O", 0.2233, 0.0543, 0.9598], ["O", 0.6701, 0.6208, 0.8075], ["O", 0.2323, 0.0832, 0.535], ["Nd", 0.927, 0.674, 0.627], ["O", 0.3456, 0.6689, 0.8414]]}, "definitions": "The barrier for holes is the channel's valence edge less the insulator's, and that for electrons is the insulator's conduction edge less the channel's. By our own rule, the glass's valence edge passes over one filled level for every 20 anions, which in oxides usually puts it 0.2 to 0.7 eV under the highest, and with nitrogen can put it further. Its conduction edge passes over up to as many empty levels that are spread over fewer than ten atoms.", "run_times": ["r²SCAN and HSE06 on the channel's crystal in our DFT code (8 atoms): 26 s on 16 vCPUs (Intel Xeon).", "melt, quench and vibrations of the glass with PET-MAD, 6 runs (108 atoms): 2,023 to 2,777 s each on 4 vCPUs (AMD EPYC).", "r²SCAN relaxation of the glass in our DFT code, 6 runs (108 atoms): 214 to 611 s each on 16 vCPUs (AMD EPYC, Intel Xeon).", "levels of the glass in our DFT code, once with HSE06 and twice with dielectric-dependent PBE0, 6 runs (108 atoms): 543 to 643 s each on 16 vCPUs (Intel Xeon).", "melt and quench of the insulator on the channel with PET-MAD, 10 runs (221 atoms): 904 to 1,437 s each on 16 vCPUs (AMD EPYC).", "r²SCAN relaxation of the stack in our DFT code, 10 runs (221 atoms): 202 to 456 s each on 16 vCPUs (AMD EPYC, Intel Xeon)."]}